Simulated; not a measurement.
{"formula": "Sr2MgS3", "space_group": "P-3m1", "property": "effective masses", "method": {"name": "r²SCAN without spin–orbit coupling or phonons, as the bare bands' conductivity masses, averaged over each edge's carriers at 300 K", "program": "The DFT code and BoltzTraP2 26.3.1", "known_error": "In our tests against HSE06 with spin–orbit coupling, r²SCAN's mean masses were 8% off for the electrons of 12 semiconductors and 13% off for the holes of nine, which were mostly too light."}, "notes": ["A carrier's mass is the harmonic mean over directions.", "The distance to the next band is the least at one k-point, among the states within 0.1 eV of the edge.", "The remaining notes are on the crystal's structure and ground state.", "The gap in r²SCAN is typically 20 to 30% too narrow, by our tests."], "values": {"electron_mass_mₑ": 0.45, "electron_masses_by_direction_mₑ": {"in the ab plane": 0.43, "along c": 0.49}, "electron_density_of_states_mass_mₑ": 1.1, "effective_density_of_conduction_states_at_300_K_per_cm3": 2.8e+19, "conduction_bottom_at": "M", "distance_to_the_next_conduction_band_eV": 1.57, "hole_mass_mₑ": 0.77, "hole_masses_by_direction_mₑ": {"in the ab plane": 1.2, "along c": 0.46}, "hole_density_of_states_mass_mₑ": 0.77, "effective_density_of_valence_states_at_300_K_per_cm3": 1.7e+19, "valence_top_at": "Γ", "distance_to_the_next_valence_band_eV": 0.11}, "structure": {"cell": {"a": 4.078, "c": 10.008}, "sites": [["Sr", "2d", "1/3", "2/3", 0.3197], ["Mg", "1a", 0, 0, 0], ["S", "1b", 0, 0, 0.5], ["S", "2d", "1/3", "2/3", 0.8612]], "relaxed_in": "r²SCAN", "starting_structure": "a calculated one from the Open Quantum Materials Database"}, "ground_state": {"method": "r²SCAN", "program": "dft", "energy_above_hull_meV_per_atom": 71, "magnetic_order": "none"}, "run_times": {"this_property": ["r²SCAN single point with band energies, 4 runs (6 atoms, 72 k-points): from 8 s (bands at 53 k-points) to 18 s (bands at 243 k-points) on 4 vCPUs (Intel Xeon), summing to 46 s.", "r²SCAN single point with band energies, 2 runs (6 atoms, 72 k-points, bands at 320 k-points): 4 to 7 s each on 16 vCPUs.", "BoltzTraP2, band interpolation and Boltzmann transport (6 atoms, 4 bands, 498 irreducible k-points): 27 s on 4 vCPUs (AMD EPYC).", "Together these used 7.8 vCPU-minutes."]}}